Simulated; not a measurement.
{"step": "TiBr4* + AlH3* → AlH3Br* + TiBr3*", "face": "Al₃Ti(110)", "about": "Part of a network of reactions for the thermal atomic layer deposition of Al3Ti on itself. The slab was cut from the crystal at rev-vdW-DF2's lattice (a = 3.833, c = 8.610 Å), and is 8.1 Å thick, with its lowest 57% of atoms held and Al outermost. In rev-vdW-DF2 it had the lowest surface energy of 23 endings of 9 low-index faces that aren't polar, each in its smallest cell, at chemical potentials midway between those of the film's equilibria with its two neighbouring solids. In rev-vdW-DF2's tests of this slab with Cl, CO and an adatom, a finer k-mesh than the energies' moved an energy of adsorption by up to 0.03 eV (1.9%), a wider cell (where the site was the same) by 0.007 eV (0.5%), and more held layers by 0.07 eV (4.5%), where the percentages are of those energies' mean size.", "method": "Plane-wave PAW DFT in our DFT code. rev-vdW-DF2 made the structures and vibrations, from starts that learned potentials proposed, and r²SCAN+rVV10, optB88-vdW and RPBE are single points on those structures. optB88-vdW is close kin to rev-vdW-DF2, so their agreement shows little, and RPBE has no dispersion, so it binds large fragments too weakly. A star marks what is adsorbed. Each fragment is alone in its cell on a clean face, where a film that grows is crowded and rough. Energies are electronic, with no zero-point energy unless they say so. The slab is Al66Ti18, with its lowest 48 atoms held, in a cell of 1.40 nm² by 25 Å, with a dipole correction. Its k-mesh is 2×2 shifted for structures and 3×3 shifted for energies, which are extrapolated from a Gaussian smearing of 0.2 eV. Each energy had a search for lower electronic states. rev-vdW-DF2's also tested for a magnet, and the other methods have spin only where it found one. Wavenumbers are with the slab held still, so by the reduced mass the stretch of a bond to one of its atoms is too low, by up to about half where that atom is much the lighter. Reactants and products are each at their lowest found, and apart, from runs that aren't among those timed here. For a metal complex that any cycle doses, a whole silane, H2, O2, O3 and N2O, that is only among the forms in which it lands from the gas. Atoms count as bonded within 1.22 times the sum of their covalent radii plus 0.1 Å, and hollows of different stacking aren't told apart.", "search": "The learned potential PET-MAD began 18 scans and 40 guesses with the bonds half made, and refined the lowest, which it also tried at 24 other places. Another learned potential climbed from 32 copies of the lowest tops. DFT tried 2 of the lowest paths, and a lower one may exist. Moves between sites and conformers are taken to be faster than the step. One calculator jumped between all these structures, which is the likely cause of any warning on its trajectory's energy.", "known_errors": ["Against 15 barriers of small molecules on Ru, Rh, Ir and NiAl, derived from measurements (three are those of functionals that match molecular beams, one of them RPBE), the mean absolute error was 0.41 eV (46% of the mean size) in rev-vdW-DF2, 0.50 (55%) in r²SCAN+rVV10, 0.35 (39%) in optB88-vdW and 0.16 (18%) in RPBE. On average rev-vdW-DF2 put the 7 from the gas 0.56 eV (77%) too low, the 5 splittings on the surface 0.29 eV (31%) too low and the 3 recombinations 0.28 eV (22%) too high. In rev-vdW-DF2, 29 differences between them of over 0.2 eV (0.87 on average) were 58% off, and 86% had the right sign. So rev-vdW-DF2 missed our pass mark (0.2 eV and 25%, with differences under 50% off and 85% right in sign). RPBE met it. Trends between faces are barely tested. No measured case had a halogen, a precursor or a large ligand, or was on Mo or a silicide.", "In all 26 whole reactions that were checked against tabulated enthalpies (of metal halides, carbonyls and RuO₄), all four methods put the way from the gaseous precursor to the film too far uphill, by a mean 1.6 to 1.9 eV a molecule (47% to 57% of the mean size). Their spread doesn't show this error, and how it's shared among the steps is unknown.", "A random 162 steps were searched again on PET-MAD alone, about three times as hard and from another seed. In rev-vdW-DF2 its top was over 0.1 eV lower (about 14% of a typical barrier) in 24, and that much higher in 11. Only 10 of the lower ones were converged saddles that lead to the products, and those were at most 0.5 eV lower.", "As a test of the program alone, VASP made r²SCAN+rVV10 single points on the same structures for 1099 steps of smaller fragments without spin. Its barriers differed from our DFT code's by a mean 0.004 eV (0.6% of their mean size), and by at most 0.03."], "outcome": "The top is a saddle that was converged on DFT's forces, with a negative curvature along its mode. DFT relaxations from its two sides gave the structures before and after it. Those could stop at 0.05 eV/Å, so either may be a shelf and no true minimum.", "top_above_the_reactants_eV": {"rev-vdW-DF2": 0.5, "r²SCAN+rVV10": 0.5, "optB88-vdW": 0.53, "RPBE": 0.55, "range": "0.05 eV, 10% of their mean size (0.03 eV without RPBE)"}, "reaction_energy_eV": {"rev-vdW-DF2": 0.09, "r²SCAN+rVV10": 0.01, "optB88-vdW": 0.13, "RPBE": -0.01, "range": "0.14 eV, of values near zero (0.12 eV without RPBE)", "signs": "too near zero to tell"}, "rates": {"about": "By transition-state theory, at kT/h over the highest in free energy of the top and the two sides, with no tunnelling, diffusion or count of equivalent paths. Where two fragments meet, a constant is per site, and is to be multiplied by both coverages. The adsorbate's atoms vibrate harmonically on a rigid slab, with imaginary modes and those under 50 cm⁻¹ raised to that, which understates the entropy of what is loosely bound.", "°C": [200, 300, 400], "forward": {"rev-vdW-DF2_zero_point_change_to_the_top_eV": -0.02, "rev-vdW-DF2_prefactor_over_the_top_at_300_°C_per_s": "2.4e+12", "log10_rate_constant_per_s": {"rev-vdW-DF2": [7.3, 8.2, 8.8], "r²SCAN+rVV10": [7.3, 8.2, 8.8], "optB88-vdW": [7.0, 8.0, 8.6], "RPBE": [6.8, 7.7, 8.4], "range": [0.5, 0.5, 0.4], "range_without_RPBE": [0.3, 0.2, 0.2]}}, "backward": {"rev-vdW-DF2_zero_point_change_to_the_top_eV": -0.01, "rev-vdW-DF2_prefactor_over_the_top_at_300_°C_per_s": "6.3e+11", "log10_rate_constant_per_s": {"rev-vdW-DF2": [7.6, 8.3, 8.8], "r²SCAN+rVV10": [6.6, 7.5, 8.2], "optB88-vdW": [7.7, 8.4, 8.9], "RPBE": [5.9, 6.9, 7.7], "range": [1.8, 1.5, 1.2], "range_without_RPBE": [1.1, 0.9, 0.7]}}}, "in_rev-vdW-DF2": {"apart": {"TiBr4*": "Ti to 4 Al and 1 Ti; Br to 1 Al (×4)", "AlH3*": "Al to 2 Al and 1 Ti; H to 1 Al (×2)", "AlH3Br*": "Al to 2 Al and 1 Ti; H to 1 Al (×2); H to 1 Al and 1 Ti", "TiBr3*": "Ti to 4 Al and 1 Ti; Br to 1 Al (×3)"}, "along_the_path": {"before": {"eV_against_the_top_on_the_structures_mesh": -0.39, "parting_Ti1–Br4_Å": 2.54, "forming_Br4–Al6_Å": 3.4, "bonded": "Ti to 4 Al and 1 Ti; Br to 1 Al (×4); Al to 4 Al and 1 Ti; H to 1 Al (×2)"}, "top": {"eV_against_the_top_on_the_structures_mesh": 0.0, "parting_Ti1–Br4_Å": 3.24, "forming_Br4–Al6_Å": 2.6, "bonded": "Ti to 4 Al and 1 Ti; Br to 1 Al (×4); Al to 4 Al and 1 Ti; H to 1 Al (×3)"}, "after": {"eV_against_the_top_on_the_structures_mesh": -0.03, "parting_Ti1–Br4_Å": 3.78, "forming_Br4–Al6_Å": 2.42, "bonded": "Ti to 4 Al and 1 Ti; Br to 1 Al (×4); Al to 4 Al and 1 Ti; H to 1 Al (×3)"}}, "at_the_top": {"bonds_to_the_slab_Å": {"Ti1–Ti(s)": [2.73], "Ti1–Al(s)": [2.95, 2.95, 3.02, 3.06], "Br2–Al(s)": [2.56], "Br3–Al(s)": [2.5], "Br4–Al(s)": [2.65], "Br5–Al(s)": [2.7], "Al6–Al(s)": [2.67, 2.73, 2.75, 2.92], "Al6–Ti(s)": [2.7], "H7–Al(s)": [1.82], "H8–Al(s)": [1.77], "H9–Al(s)": [1.77]}, "own_bonds_Å": {"Ti1–Br2": 2.57, "Ti1–Br3": 2.61, "Ti1–Br5": 2.5, "Br4–Al6": 2.6, "Al6–H7": 1.76, "Al6–H8": 1.82, "Al6–H9": 1.83}, "bader_charge_e": -2.7, "bader_charges_e": {"Ti1": 1.14, "Br2": -0.69, "Br3": -0.7, "Br4": -0.76, "Br5": -0.65, "Al6": 1.41, "H7": -0.82, "H8": -0.81, "H9": -0.81}, "work_function_eV": {"clean": 4.3, "with_it": 4.65}, "d_band_centre_of_the_bonded_atoms_when_clean_eV": 1.23, "moment_of_the_cell_μB": 0.32, "largest_move_of_a_slab_atom_Å": 0.18, "wavenumbers_cm-1": "44i 31 45 52 68 84 90 92 109 115 119 127 188 207 210 235 268 274 534 638 711 825 963 1066 1190 1221 1244", "structure_Å": "Ti1 0.00 0.00 1.54; Br2 -1.79 -1.60 2.47; Br3 -1.47 1.90 2.55; Br4 1.50 -2.66 2.62; Br5 2.00 1.14 2.51; Al6 2.96 -4.36 1.29; H7 4.10 -5.62 1.74; H8 4.21 -3.09 1.67; H9 1.71 -5.63 1.75; Ti(s) 0.09 0.01 -1.19; Al(s) -1.30 -2.18 0.03; Al(s) 1.50 2.16 0.07; Al(s) 1.46 -2.21 0.01; Al(s) -1.28 2.22 0.07; Ti(s) 2.80 -4.27 -1.40; Al(s) 1.43 -6.34 0.15; Al(s) 4.21 -2.25 0.11; Al(s) 4.23 -6.38 0.09"}}, "doubts": ["Some of these results are doubtful; see the notes after them."], "notes_on_the_results": {"doubts": ["TiBr4* has a moment in r²SCAN+rVV10 that differs from rev-vdW-DF2's by over 2 μB, so that energy may include the slab's own magnetism.", "TiBr4* had the program's warning on its electronic state: unconfirmed state.", "TiBr3* has a moment in r²SCAN+rVV10 that differs from rev-vdW-DF2's by over 2 μB, so that energy may include the slab's own magnetism.", "TiBr3* had the program's warning on its electronic state: unconfirmed state.", "The top had the program's warning on its electronic state: unconfirmed state."]}, "run_times": ["a search for a fragment's poses with the learned potential PET-MAD (89 atoms): 945 s on 16 vCPUs (Intel Xeon).", "a search for a step's saddles with the learned potential PET-MAD (93 atoms): 1,763 s on 16 vCPUs (Intel Xeon).", "rev-vdW-DF2 search for a saddle and its ends in our DFT code, with the learned potential PET-MAD choosing the steps (93 atoms): 1,040 s on 16 vCPUs (Intel Xeon).", "rev-vdW-DF2 relaxation of a slab in our DFT code (84 atoms): 22 s on 16 vCPUs (AMD EPYC).", "rev-vdW-DF2 single point on a slab in our DFT code, with a search for lower electronic states, 3 runs (84 to 93 atoms): 16 to 228 s each on 16 vCPUs (AMD EPYC).", "r²SCAN+rVV10 single point on a slab in our DFT code, with a search for lower electronic states, 2 runs (84 to 93 atoms): 87 to 1,941 s each on 16 vCPUs (AMD EPYC, Intel Xeon).", "optB88-vdW single point on a slab in our DFT code, with a search for lower electronic states, 2 runs (84 to 93 atoms): 23 to 130 s each on 16 vCPUs (AMD EPYC).", "RPBE single point on a slab in our DFT code, with a search for lower electronic states, 2 runs (84 to 93 atoms): 21 to 103 s each on 16 vCPUs (AMD EPYC).", "searches for saddles and their ends with a learned potential, and not DFT (93 atoms): 7 s on one shared H100.", "rev-vdW-DF2 force constants of an adsorbate by finite differences in our DFT code, 2 runs (93 atoms): 915 to 976 s each on 16 vCPUs (Intel Xeon)."]}